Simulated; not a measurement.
{"formula": "Zr6Au5In", "space_group": "Immm", "property": "orbital make-up of the electronic states", "method": {"name": "r²SCAN, with Löwdin's projections of the states", "program": "our DFT code", "known_error": "In our tests on 61 crystals, our DFT code and VASP agreed within 0.05 eV on a centre and 1 point on a share nine times in ten, but another choice of orbitals often changes a share by 10 to 60% of itself, and typically moves a centre by 0.1 eV, or by 0.3 for an early metal's d and 0.7 for a metal's p."}, "notes": ["Our DFT code projects the states on free atoms' orbitals, made orthogonal by Löwdin's method, and our own script averages over energy, so counts and shares are approximate.", "A shell's centre is the mean energy of the middle 80% of its filled states, over all its element's atoms, and its marks are the means around their 10% and 90% points. Its count includes its share of the bonds, so a formally empty shell has one too.", "Energies are from the Fermi level, and states are counted down to −12 eV, or −17 for Zr 4d, In 5s and In 5p. A shell may have gaps between its marks, so its centre is a mean and needn't be a level. Weight in a distant band can pull a mark far out, and the centre too.", "Densities of states are of both spins, and are converged to about 5%, except beside narrow peaks and in dips. Those at the Fermi level are averaged over about 0.1 eV, so beside a steep edge they take in its tail.", "The rest of the states lies in shells that aren't named, such as most elements' outer s, or in no orbital, as between the atoms. Most metals' empty p shells aren't projected on, so their neighbours' counts and shares take in part of that weight.", "These states are calculated without spin–orbit coupling, which would split Au 5d and In 5p."], "caution": "The crystal's structure or ground state is in some doubt; see the notes after the results.", "structure": {"cell": {"a": 4.404, "b": 8.268, "c": 13.181}, "sites": [["Zr", "4g", 0, 0.2375, 0], ["Zr", "8l", 0, 0.2567, 0.3304], ["Au", "2b", 0, 0.5, 0.5], ["Au", "4i", 0, 0, 0.1723], ["Au", "4j", 0.5, 0, 0.341], ["In", "2c", 0.5, 0.5, 0]], "relaxed_in": "r²SCAN", "starting_structure": "a calculated one from the Alexandria database"}, "values": {"filled_shells": {"Zr 4d": {"electrons_per_atom": 3.1, "centre_eV": -2.02, "lower_mark_eV": -5.7, "upper_mark_eV": -0.3}, "Au 5d": {"electrons_per_atom": 9.5, "centre_eV": -5.1, "lower_mark_eV": -5.9, "upper_mark_eV": -3.7}, "In 5s": {"electrons_per_atom": 1.2, "centre_eV": -6.21, "lower_mark_eV": -8.0, "upper_mark_eV": -2.4}, "In 5p": {"electrons_per_atom": 2.6, "centre_eV": -2.72, "lower_mark_eV": -6.0, "upper_mark_eV": -0.6}}, "states_at_the_fermi_level_per_eV_per_atom": 0.8, "mean_states_per_eV_per_atom_in_ranges_from_the_fermi_level": {"−1.5 to 0 eV": 0.79, "−0.3 to 0 eV": 0.85, "0 to 0.3 eV": 0.74, "0 to 1.5 eV": 0.69}, "shares_at_the_fermi_level_percent": {"Zr 4d": 73, "Au 5d": 8, "In 5p": 4, "the rest": 15}, "states_at_the_fermi_level_per_eV_per_atom_of_its_element": {"Zr 4d": 1.16, "Au 5d": 0.14, "In 5s": 0.029, "In 5p": 0.36}}, "ground_state": {"method": "r²SCAN", "program": "our DFT code", "energy_above_hull_meV_per_atom": 65, "magnetic_order": "antiferromagnetic", "kind_of_order_is_decided_in_this_method": false}, "notes_on_the_results": {"notes": ["Within 1.5 eV of the Fermi level the density of states, per eV and atom and averaged over about 0.1 eV, is highest (0.87) at +0.45 eV. It stays above half of that from −2.08 to +1.38 eV, which reaches beyond those 1.5 eV. Within 1.5 eV of the Fermi level it is lowest (0.40) at the upper end of that range.", "The remaining notes are on the crystal's structure and ground state.", "The magnetic order is undecided, since the lowest states are too close to rank with confidence. DFT often gives a metal weak moments that the real one lacks, so this one's may not be real."]}, "run_times": {"this_property": ["Our DFT code, r²SCAN single point with density of states (24 atoms, 120 k-points, 600-point k-mesh for the density of states, spin-polarised): 14 min on 16 vCPUs (Intel Xeon)."]}}